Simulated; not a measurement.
{"formula": "Sc3Mg3Ag2", "space_group": "Pmmm", "property": "orbital make-up of the electronic states", "method": {"name": "r²SCAN, with Löwdin's projections of the states", "program": "our DFT code", "known_error": "In our tests on 61 crystals, our DFT code and VASP agreed within 0.05 eV on a centre and 1 point on a share nine times in ten, but another choice of orbitals often changes a share by 10 to 60% of itself, and typically moves a centre by 0.1 eV, or by 0.3 for an early metal's d and 0.7 for a metal's p."}, "notes": ["Our DFT code projects the states on free atoms' orbitals, made orthogonal by Löwdin's method, and our own script averages over energy, so counts and shares are approximate.", "A shell's centre is the mean energy of the middle 80% of its filled states, over all its element's atoms, and its marks are the means around their 10% and 90% points. Its count includes its share of the bonds, so a formally empty shell has one too.", "Energies are from the Fermi level, and states are counted down to −12 eV, or −17 for Sc 3d. A shell may have gaps between its marks, so its centre is a mean and needn't be a level. Weight in a distant band can pull a mark far out, and the centre too.", "Densities of states are of both spins, and are converged to about 5%, except beside narrow peaks and in dips. Those at the Fermi level are averaged over about 0.1 eV, so beside a steep edge they take in its tail.", "The rest of the states lies in shells that aren't named, such as most elements' outer s, or in no orbital, as between the atoms. Most metals' empty p shells aren't projected on, so their neighbours' counts and shares take in part of that weight.", "The d shell of Sc is wide enough to take in part of the neighbours' states, so its weight in the filled states and at the Fermi level can be too high."], "values": {"filled_shells": {"Sc 3d": {"electrons_per_atom": 2.0, "centre_eV": -1.22, "lower_mark_eV": -4.0, "upper_mark_eV": -0.2}, "Ag 4d": {"electrons_per_atom": 9.8, "centre_eV": -5.11, "lower_mark_eV": -5.4, "upper_mark_eV": -4.7}}, "states_at_the_fermi_level_per_eV_per_atom": 0.66, "mean_states_per_eV_per_atom_in_ranges_from_the_fermi_level": {"−1.5 to 0 eV": 0.62, "−0.3 to 0 eV": 0.73, "0 to 0.3 eV": 0.55, "0 to 1.5 eV": 0.85}, "shares_at_the_fermi_level_percent": {"Sc 3d": 65, "Ag 4d": 2, "the rest": 33}, "states_at_the_fermi_level_per_eV_per_atom_of_its_element": {"Sc 3d": 1.14, "Ag 4d": 0.053}}, "structure": {"cell": {"a": 4.781, "b": 4.848, "c": 7.19}, "sites": [["Sc", "1a", 0, 0, 0], ["Sc", "1c", 0, 0, 0.5], ["Sc", "1f", 0.5, 0.5, 0], ["Mg", "1h", 0.5, 0.5, 0.5], ["Mg", "2r", 0, 0.5, 0.2587], ["Ag", "2s", 0.5, 0, 0.2437]], "relaxed_in": "r²SCAN", "starting_structure": "a calculated one from the Alexandria database"}, "ground_state": {"method": "r²SCAN", "program": "our DFT code", "energy_above_hull_meV_per_atom": 30, "magnetic_order": "none"}, "notes_on_the_results": {"notes": ["Within 1.5 eV of the Fermi level the density of states, per eV and atom and averaged over about 0.1 eV, is highest (1.61) at the upper end of that range. Within 1.5 eV of the Fermi level it is lowest (0.36) at the lower end of that range."]}, "run_times": {"this_property": ["Our DFT code, r²SCAN single point with density of states (8 atoms, 320 k-points, 1,764-point k-mesh for the density of states): 19 s on 16 vCPUs (AMD EPYC)."]}}